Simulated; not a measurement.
{"material": "amorphous SiO₂/largely crystalline HfO₂ with an oxide layer of 75% In and 25% Mg", "family": "dipole layers between amorphous silica and largely crystalline hafnia", "design": {"dopant": "Mg", "codopant": "In", "share": 75}, "added_cations_1e14_per_cm2": {"In": 5.44, "Mg": 1.81}, "method": "Learned potentials made this structure. NEP89 quenched the two films, and PET-MAD relaxed them, and then, with every mass set to 25 u, melted the middle of the stack at 5000 K, held it at 3200 K for 4.5 ps, cooled it to 1400 K in 9 ps and then to 100 K, and relaxed it. r²SCAN at 500 eV (PAW, Γ point, dipole correction) then relaxed it for up to 12 steps, towards 0.12 eV/Å. Atoms tagged 0 stayed where the potentials put them, and those tagged 2 moved as one body. The undoped stacks' and crystalline oxides' values were calculated beforehand in the DFT code, with the same PAW files. A threshold shift is the vacuum step of a blank, which is the same stack with a layer of HfO₂, less this stack's.", "check_against_measurements": "This method missed its check: for six elements, differences between mean shifts were 0.32 V off, where 0.25 was allowed and predicting no change gives 0.44. That supports a large change's direction, and not its size. The other quantities are unchecked. No measured shift was compared for In.", "limits": "There is no silicon channel, gate metal or fixed charge, and the layer was put at the interface by hand. The potentials have no explicit long-range electrostatics. PET-MAD's energies favour large dipoles more than r²SCAN's do, so it probably exaggerates differences between layers. The slab's free faces can set its gap. The melt's height is fixed by an assumed volume for each oxide, which the added thickness mostly repeats.", "note": "This is one small glass. Its step scatters from glass to glass by 0.6 to 1.2 V, depending on the layer, so only the mean of many is a prediction. A state's shares are as the DFT code divides it among the atoms, and another division would give other shares.", "zero_of_the_shifts": "The blank only adds HfO₂ to HfO₂, which should shift nothing, yet its vacuum step lies 0.26 ± 0.05 V from that of the stack with no layer, for an unknown cause. So the zero of these shifts is unsure by about that much, and those from the blank were mostly more negative than the measured ones.", "threshold_shift_of_all_cells_V": {"mean": -0.276, "standard_error": 0.065, "cells": 128, "mean_from_the_stack_with_no_layer": -0.012}, "r2SCAN": {"vacuum_step_hafnia_less_silica_eV": -0.396, "slab_gap_eV": 1.986, "highest_filled_state_shares": {"O": 0.96, "Si": 0.02, "Hf": 0.0, "In": 0.02, "Mg": 0.0}, "lowest_empty_state_shares": {"O": 0.5, "Si": 0.02, "Hf": 0.04, "In": 0.44, "Mg": 0.0}, "threshold_shift_V": -0.488, "largest_force_left_eV_per_angstrom": 0.496, "dopants": {"In": {"effective_coordination_number": 4.3, "oxygen_bond_angstrom": 2.113, "share_of_its_oxygens_on_Si": 0.33, "share_of_its_oxygens_on_Hf": 0.67}, "Mg": {"effective_coordination_number": 4.7, "oxygen_bond_angstrom": 2.041, "share_of_its_oxygens_on_Si": 0.5, "share_of_its_oxygens_on_Hf": 0.5}}, "Si_O_Si_bridges": 43, "oxygens_on_one_Si": 11, "O_O_bonds": 0}, "structure_from_the_learned_potentials": {"cell_angstrom": [10.5, 10.5, 29.0], "elements": "O Si O O O O Si O O O Si O O Si O O Si Si Si O O Si O O O Si Si O Si O O O Si O O Si Si O O Si O Si O Si O O O O Si Si O O Si O O Si O O Si O O O O O O O Si O O O Si O O O Hf O O O O O Hf O O Hf O O Hf O O O Hf O O O Hf O O O Hf O Hf O O O O O O O O O O O Hf O O Hf Hf Hf O O Hf O O Hf Hf Hf Hf Hf Hf Hf O O O Hf Hf Hf O O O O O O Hf O In Mg In In O O Mg O O In O In In O O O O O O", "tags": "0100100010110011011101001011001101001001100010000001001000010111011011111122122211121122122121122121112221121222221121222221212221111111211112121111111111111111111", "positions_angstrom": [[7.891, 5.193, 6.498], [9.296, 1.875, 10.974], [6.822, 0.282, 8.228], [1.609, 0.13, 8.179], [2.249, 1.039, 10.226], [0.536, 1.276, 6.057], [8.693, 3.921, 7.163], [8.406, 7.182, 8.2], [9.822, 0.287, 11.357], [0.491, 7.145, 8.092], [8.774, 4.744, 10.259], [7.917, 1.828, 10.03], [2.058, 3.404, 5.549], [9.74, 7.282, 9.138], [9.626, 6.164, 10.312], [7.045, 8.837, 10.064], [4.563, 2.6, 8.437], [4.641, 6.554, 16.273], [2.387, 8.141, 11.773], [7.233, 4.975, 10.744], [5.439, 8.671, 7.932], [9.889, 9.226, 11.386], [3.94, 5.146, 5.41], [1.858, 6.798, 5.819], [2.213, 5.385, 9.86], [4.308, 0.776, 6.108], [5.864, 5.685, 11.326], [0.912, 4.696, 13.72], [6.03, 9.64, 9.082], [7.02, 7.79, 6.026], [6.065, 9.67, 12.379], [0.846, 8.74, 12.072], [7.302, 1.797, 8.494], [9.982, 8.694, 9.853], [4.41, 7.724, 5.664], [0.564, 7.515, 6.496], [7.002, 8.552, 11.665], [9.622, 7.086, 5.868], [4.414, 2.258, 5.36], [3.195, 2.088, 11.117], [9.044, 2.07, 12.651], [1.221, 1.483, 8.981], [6.127, 2.892, 8.535], [3.434, 6.524, 6.146], [6.368, 7.096, 11.983], [3.928, 3.719, 7.483], [5.436, 10.142, 5.751], [4.317, 1.161, 7.7], [8.194, 6.815, 6.619], [3.628, 3.622, 5.894], [8.135, 2.38, 7.21], [4.632, 6.027, 17.81], [0.884, 2.815, 6.478], [3.536, 6.479, 7.756], [10.31, 1.77, 9.575], [1.424, 10.497, 6.557], [8.848, 4.271, 8.723], [2.868, 0.084, 5.82], [5.616, 8.594, 6.315], [9.695, 3.684, 11.047], [0.703, 9.109, 6.238], [2.789, 7.956, 10.103], [1.254, 1.026, 18.01], [4.821, 10.195, 9.929], [10.112, 3.799, 6.389], [3.96, 2.827, 9.904], [3.358, 6.393, 9.412], [1.507, 2.741, 7.994], [4.81, 6.088, 10.104], [8.579, 8.6, 12.147], [4.617, 10.336, 12.676], [2.543, 6.756, 12.497], [2.782, 10.473, 16.142], [10.194, 9.885, 16.246], [10.065, 0.572, 22.111], [8.318, 9.956, 21.824], [3.348, 3.391, 19.672], [6.566, 9.634, 23.636], [8.316, 7.232, 21.632], [8.313, 1.982, 21.624], [8.763, 1.059, 16.266], [1.656, 1.239, 14.125], [10.111, 4.886, 16.003], [4.815, 8.486, 23.213], [10.112, 0.607, 20.016], [5.142, 8.067, 16.163], [1.314, 8.488, 23.216], [1.314, 4.709, 21.826], [2.948, 6.046, 20.026], [4.814, 9.957, 21.821], [8.314, 3.233, 23.21], [6.628, 1.113, 19.943], [8.315, 4.707, 21.824], [7.224, 8.327, 18.877], [4.661, 5.079, 19.491], [3.066, 1.941, 23.58], [3.069, 7.192, 23.589], [6.491, 5.81, 20.064], [6.565, 5.821, 22.115], [9.901, 8.164, 19.211], [0.004, 9.842, 18.391], [8.237, 2.659, 17.485], [4.812, 4.709, 21.825], [6.562, 7.193, 23.584], [6.564, 1.941, 23.578], [10.131, 3.128, 19.387], [10.112, 5.806, 19.914], [4.811, 7.233, 21.629], [1.815, 8.849, 18.626], [4.812, 1.982, 21.624], [10.061, 1.94, 23.583], [1.314, 9.958, 21.824], [3.064, 0.572, 22.109], [1.311, 7.235, 21.634], [5.03, 0.065, 17.936], [10.1, 4.677, 17.954], [8.316, 8.485, 23.215], [4.79, 1.803, 19.295], [3.063, 9.634, 23.637], [1.311, 1.985, 21.626], [4.813, 3.233, 23.21], [10.066, 9.632, 23.64], [10.062, 7.19, 23.592], [1.276, 7.081, 19.417], [10.064, 5.823, 22.118], [1.583, 2.393, 19.496], [1.313, 3.236, 23.212], [6.566, 0.57, 22.108], [3.063, 5.824, 22.117], [1.945, 1.962, 16.208], [3.048, 0.813, 19.913], [1.096, 6.101, 17.698], [5.744, 5.476, 15.597], [1.569, 5.053, 15.718], [4.998, 0.968, 15.968], [8.209, 6.847, 19.506], [6.564, 4.382, 23.638], [5.753, 3.501, 18.68], [1.416, 3.572, 17.428], [5.841, 2.763, 15.509], [10.317, 2.101, 15.606], [10.064, 4.381, 23.64], [8.501, 1.78, 19.446], [3.063, 4.382, 23.64], [1.279, 9.879, 14.816], [3.073, 9.844, 9.45], [6.42, 9.128, 17.322], [6.777, 4.178, 16.969], [2.88, 3.517, 15.164], [5.107, 4.742, 12.408], [3.031, 10.262, 18.123], [4.247, 1.286, 12.02], [8.188, 5.477, 17.956], [1.663, 5.022, 11.792], [6.938, 0.192, 15.956], [0.235, 2.716, 13.529], [4.737, 4.128, 14.297], [3.742, 1.987, 17.321], [4.622, 0.195, 14.236], [3.363, 9.318, 12.319], [3.203, 6.282, 15.561], [2.189, 3.021, 11.937], [8.649, 0.245, 18.073]]}, "structure_after_r2SCAN": {"cell_angstrom": [10.5, 10.5, 29.0], "elements": "O Si O O O O Si O O O Si O O Si O O Si Si Si O O Si O O O Si Si O Si O O O Si O O Si Si O O Si O Si O Si O O O O Si Si O O Si O O Si O O Si O O O O O O O Si O O O Si O O O Hf O O O O O Hf O O Hf O O Hf O O O Hf O O O Hf O O O Hf O Hf O O O O O O O O O O O Hf O O Hf Hf Hf O O Hf O O Hf Hf Hf Hf Hf Hf Hf O O O Hf Hf Hf O O O O O O Hf O In Mg In In O O Mg O O In O In In O O O O O O", "tags": "0100100010110011011101001011001101001001100010000001001000010111011011111122122211121122122121122121112221121222221121222221212221111111211112121111111111111111111", "positions_angstrom": [[7.891, 5.193, 6.498], [9.225, 1.839, 10.969], [6.822, 0.282, 8.228], [1.609, 0.13, 8.179], [2.242, 1.181, 10.271], [0.536, 1.276, 6.057], [8.693, 3.921, 7.163], [8.406, 7.182, 8.2], [9.802, 0.283, 11.467], [0.491, 7.145, 8.092], [8.783, 4.74, 10.25], [7.903, 1.805, 9.998], [2.058, 3.404, 5.549], [9.74, 7.282, 9.138], [9.655, 6.159, 10.314], [7.025, 8.805, 10.055], [4.563, 2.6, 8.437], [4.174, 6.235, 15.919], [2.236, 8.022, 11.62], [7.244, 4.984, 10.663], [5.439, 8.671, 7.932], [9.775, 9.217, 11.368], [3.94, 5.146, 5.41], [1.858, 6.798, 5.819], [2.163, 5.232, 9.765], [4.308, 0.776, 6.108], [5.822, 5.6, 11.254], [0.527, 4.748, 13.464], [6.03, 9.64, 9.082], [7.02, 7.79, 6.026], [5.956, 9.562, 12.347], [0.707, 8.682, 12.113], [7.302, 1.797, 8.494], [9.939, 8.713, 9.842], [4.41, 7.724, 5.664], [0.564, 7.515, 6.496], [6.916, 8.47, 11.643], [9.622, 7.086, 5.868], [4.414, 2.258, 5.36], [3.31, 2.148, 11.138], [8.612, 2.099, 12.505], [1.221, 1.483, 8.981], [6.127, 2.892, 8.535], [3.434, 6.524, 6.146], [6.312, 7.015, 11.931], [3.928, 3.719, 7.483], [5.436, 10.142, 5.751], [4.317, 1.161, 7.7], [8.194, 6.815, 6.619], [3.628, 3.622, 5.894], [8.135, 2.38, 7.21], [4.098, 5.618, 17.427], [0.884, 2.815, 6.478], [3.536, 6.479, 7.756], [10.304, 1.703, 9.607], [1.424, 10.497, 6.557], [8.848, 4.271, 8.723], [2.868, 0.084, 5.82], [5.616, 8.594, 6.315], [9.739, 3.674, 11.034], [0.703, 9.109, 6.238], [2.589, 7.82, 9.96], [0.675, 0.594, 17.659], [4.818, 10.21, 9.913], [10.112, 3.799, 6.389], [4.012, 2.858, 9.895], [3.282, 6.297, 9.371], [1.507, 2.741, 7.994], [4.744, 6.067, 10.068], [8.489, 8.574, 12.134], [4.467, 10.176, 12.45], [2.415, 6.662, 12.356], [2.171, 10.216, 15.708], [9.607, 9.497, 15.773], [9.473, 0.046, 21.689], [7.725, 9.43, 21.402], [2.794, 2.933, 19.367], [5.973, 9.108, 23.214], [7.724, 6.706, 21.21], [7.72, 1.457, 21.203], [8.172, 0.585, 15.88], [1.09, 1.318, 13.833], [9.67, 4.267, 15.53], [4.222, 7.961, 22.792], [9.477, 0.086, 19.595], [4.832, 7.68, 15.841], [0.722, 7.962, 22.795], [0.721, 4.184, 21.405], [2.326, 5.569, 19.575], [4.222, 9.431, 21.4], [7.722, 2.708, 22.789], [6.04, 0.61, 19.528], [7.723, 4.182, 21.403], [6.546, 7.858, 18.623], [4.082, 4.627, 19.087], [2.473, 1.415, 23.159], [2.477, 6.666, 23.167], [5.94, 5.285, 19.646], [5.972, 5.295, 21.694], [9.288, 7.698, 18.73], [-0.564, 9.394, 17.949], [7.672, 2.237, 17.1], [4.22, 4.183, 21.404], [5.969, 6.667, 23.162], [5.971, 1.416, 23.157], [9.499, 2.654, 19.03], [9.523, 5.314, 19.481], [4.218, 6.708, 21.207], [1.224, 8.389, 18.211], [4.22, 1.457, 21.203], [9.469, 1.414, 23.162], [0.722, 9.432, 21.402], [2.472, 0.046, 21.688], [0.719, 6.71, 21.213], [4.427, -0.352, 17.562], [9.477, 4.126, 17.559], [7.724, 7.96, 22.793], [4.199, 1.358, 18.949], [2.471, 9.108, 23.215], [0.719, 1.459, 21.205], [4.221, 2.708, 22.789], [9.474, 9.107, 23.218], [9.47, 6.665, 23.171], [0.662, 6.631, 19.025], [9.472, 5.298, 21.697], [1.009, 1.965, 19.141], [0.72, 2.71, 22.791], [5.974, 0.044, 21.687], [2.471, 5.298, 21.696], [1.403, 1.722, 15.942], [2.462, 0.344, 19.509], [0.379, 5.71, 17.269], [5.114, 5.062, 15.202], [1.158, 4.93, 15.457], [4.4, 0.597, 15.654], [7.614, 6.377, 19.084], [5.971, 3.856, 23.217], [5.168, 3.045, 18.285], [0.862, 3.192, 17.294], [5.225, 2.37, 15.093], [9.763, 1.641, 15.458], [9.471, 3.855, 23.219], [7.905, 1.294, 19.05], [2.47, 3.856, 23.219], [0.675, 9.87, 14.341], [3.018, 9.815, 9.646], [5.956, 8.832, 17.065], [6.146, 3.749, 16.566], [2.371, 3.391, 15.066], [5.167, 4.583, 12.274], [2.419, 9.833, 17.699], [4.325, 1.231, 11.977], [7.626, 5.048, 17.465], [1.437, 4.909, 11.641], [6.321, -0.154, 15.588], [-0.526, 2.914, 13.751], [4.14, 3.734, 13.845], [3.169, 1.617, 17.012], [4.06, -0.28, 13.97], [3.181, 9.334, 11.78], [2.668, 6.204, 15.285], [2.703, 3.233, 12.169], [8.018, -0.264, 17.656]]}, "run_times": ["melt and quench of 2 cells with the learned potential PET-MAD, 64 runs (163 atoms): 2,043 to 5,865 s each on 4 vCPUs (AMD EPYC, Intel Xeon).", "r²SCAN relaxation, 128 runs (163 atoms): 87 to 713 s each on 16 vCPUs (AMD EPYC, Intel Xeon).", "HSE06 single point, 4 runs (163 atoms): 634 to 851 s each on 16 vCPUs (AMD EPYC, Intel Xeon)."]}